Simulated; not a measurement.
{"formula": "BaCuTeF", "space_group": "P4/nmm", "property": "surface energy and band edges", "of": {"face": "(1 0 1)", "termination": "Ba, with CuF at 0.63 Å beneath it as cut"}, "method": {"name": "r²SCAN on a slab", "program": "dft"}, "notes": ["The cut breaks 8.7 Ba–Te (3.57 Å), 4.3 Ba–F (2.66 Å), 4.3 Cu–Cu (3.13 Å) and 4.3 Cu–Te (2.67 Å) bonds per nm², for the two new faces together.", "The Cu–Cu pairs were taken for bonds by their distances alone. Here those atoms are at most weakly bonded to each other, so those pairs are better read as contacts.", "The slab is bare and stoichiometric. A learned potential (PET-OMat) chose its cut and starting positions, from which r²SCAN relaxed it, with its middle held.", "The values leave out spin–orbit coupling.", "The remaining notes are on the crystal's structure and ground state.", "r²SCAN puts Cu's and Ag's filled d levels too high, so such a compound's gap is typically 0.6 to 1.1 eV too narrow, and can close.", "With spin–orbit coupling a gap in r²SCAN is usually too narrow, so it needn't be nearer the real one than the gap without."], "caution": "Some of these results are doubtful; see the notes after them.", "structure": {"origin_choice": 2, "cell": {"a": 4.422, "c": 9.415}, "sites": [["Ba", "2c", 0.25, 0.25, 0.3433], ["Cu", "2a", 0.75, 0.25, 0], ["Te", "2c", 0.25, 0.25, 0.8401], ["F", "2b", 0.75, 0.25, 0.5]], "relaxed_in": "r²SCAN", "starting_structure": "a calculated one from the Materials Project", "slab": {"atoms": 40, "thickness_A": 20.0, "surface_cell": {"a": 4.42, "b": 10.4, "gamma": 90.0}}}, "values": {"surface_energy_J_per_m2": null, "ionisation_energy_eV": null, "electron_affinity_eV": null}, "ground_state": {"method": "r²SCAN", "program": "dft", "energy_above_hull_meV_per_atom": 0, "magnetic_order": "none"}, "notes_on_the_results": {"notes": ["More than 3.5 Å below the face, neighbouring atoms move 1.1 Å against each other as the slab relaxes, so it may no longer be a piece of this crystal. So its figures are unreliable, and none is given as a value."], "on_the_method": {"known_error": "None applies, since it gives no value."}}, "run_times": {"this_property": ["The learned potential PET-OMat, first guess at the structure, which DFT may not use (8 atoms): 7 s on 4 vCPUs (Intel Xeon).", "The learned potential PET-OMat, screening and relaxations of candidate slabs, 3 runs (at most 128 atoms): from 37 s (1 face) to 2.8 min (13 faces) on 16 vCPUs, summing to 4.1 min.", "r²SCAN relaxation in a fixed cell, 8 runs (8 k-points, cell with vacuum): from 21 s (24 atoms, 6 steps) to 86 s (48 atoms, 11 steps) on 16 vCPUs (AMD EPYC), summing to 5.4 min.", "r²SCAN single point, 5 runs (cell with vacuum): from 20 s (32 atoms, 10 k-points) to 33 s (48 atoms, 10 k-points) on 16 vCPUs (AMD EPYC), summing to 2.0 min.", "r²SCAN single point, 9 runs: from 10 s (8 atoms, 60 k-points) to 52 s (24 atoms, 10 k-points, cell with vacuum) on 4 vCPUs (AMD EPYC), summing to 4.5 min.", "r²SCAN single point with band energies, 4 runs (bands at 21 k-points, cell with vacuum): from 57 s (40 atoms, 10 k-points) to 74 s (48 atoms, 10 k-points) on 16 vCPUs (AMD EPYC), summing to 4.3 min.", "r²SCAN single point with band energies, 2 runs (8 atoms, bands at 1 k-point): 8 s (75 k-points) and 9 s (72 k-points) on 4 vCPUs (AMD EPYC).", "HSE06 single point (8 atoms, 72 k-points): 15 s on 16 vCPUs (AMD EPYC).", "HSE06 single point, 3 runs (cell with vacuum): from 5.4 min to 9.6 min (both of those: 24 atoms, 6 k-points) on 16 vCPUs, summing to 22 min.", "Together these used 11 vCPU-hours.", "These runs were for 4 cuts of its faces together."]}}